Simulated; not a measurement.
{"formula": "HgCdGeO4", "space_group": "Cmcm", "property": "refractive index and optical absorption", "method": {"name": "r²SCAN by independent particles, moved to HSE06's gap, without excitons, local fields, phonons or spin–orbit coupling", "program": "dft", "known_error": "In our tests on 54 crystals with direct gaps over 1.2 eV, it missed the refractive index measured below the gap by 3% on average, while Abbe numbers were about a quarter too high, and absorption near the edge was often only half the measured."}, "notes": ["If p, d or f levels of Hg form a band edge, spin–orbit coupling mixes them, which can brighten a weak or forbidden transition, though not one that parity forbids, and can shrink the spread between polarisations.", "The onsets share the error of HSE06's gap. In our tests on 31 oxides and halides of Zn, Cd, Ga, In, Ge, Sn or Sb, HSE06's gap was nearly always narrower than the measured one, by 0.55 eV on average.", "The remaining notes are on the crystal's structure and ground state.", "The gap of an oxide of Zn, Cd, In or tetravalent Sn in r²SCAN is often half the real one."], "structure": {"cell": {"a": 5.908, "b": 9.541, "c": 6.749}, "sites": [["Hg", "4c", 0, 0.3049, 0.25], ["Cd", "4a", 0, 0, 0], ["Ge", "4c", 0, 0.64, 0.25], ["O", "8f", 0, 0.2436, 0.548], ["O", "8g", 0.2386, 0.5288, 0.25]], "relaxed_in": "r²SCAN", "starting_structure": "a calculated one from the Alexandria database"}, "values": {"refractive_index_at_long_wavelengths": 2.05, "electronic_permittivity": 4.19, "refractive_index_at_589_nm": 2.13, "refractive_index_at_589_nm_by_polarisation": {"along a": 2.04, "along b": 2.13, "along c": 2.22}, "birefringence_at_long_wavelengths": 0.159, "birefringence_at_589_nm": 0.181, "abbe_number": null, "onset_of_direct_absorption_at_1_per_μm_eV": 2.99, "onset_above_band_gap_eV": 0.69, "onset_of_direct_absorption_at_10_per_μm_eV": 3.58, "direct_absorption_at_589_nm_per_μm": 0, "efficiency_of_an_ideal_solar_cell_0.5_μm_thick_by_direct_absorption_percent": 4.4}, "ground_state": {"method": "r²SCAN", "program": "dft", "energy_above_hull_meV_per_atom": 13, "magnetic_order": "none"}, "notes_on_the_results": {"notes": ["Every transition is moved up by 1.04 eV, which makes the least direct gap 2.39 eV, as in HSE06. The band gap in HSE06 is 2.30 eV, and without phonons nothing is absorbed between the two.", "The transition across r²SCAN's least direct gap, at Γ, is forbidden or nearly so: its Kane energy 2|p|²/m is under 0.01 eV. The first transition at that point whose mean Kane energy is 1 eV or more lies 0.92 eV higher.", "Direct absorption that is under 1 per μm, but can still matter in a thick piece, begins at the least direct gap of 2.39 eV.", "Some polarisation reaches 1 per μm at 2.93 eV, and at 3.17 eV all of them do, a spread of 0.24 eV. By axis, it is first reached at 2.93 eV along a, 3.17 eV along b and 3.14 eV along c.", "Up to 9 eV, the mean ε₂, smoothed by 0.1 eV, has peaks of 2.8 at 5.6 eV and 3.2 at 7.2 eV.", "The mean index rises by 0.0761 from 656 to 486 nm, for an Abbe number of 14.8, which doesn't count, since the crystal absorbs at or near those wavelengths.", "Sunlight (AM1.5G) offers 9.0 mA/cm² above the band gap of 2.30 eV, of which a film 500 nm thick on a mirror, with no reflection at its front, absorbs 2.5 by direct transitions. With only the radiative loss of a perfect absorber with that gap, a film's efficiency would be 4.4%."]}, "run_times": {"this_property": ["HSE06 single point with band energies (14 atoms, 90 k-points, bands at 5 k-points): 36 s on 16 vCPUs (Intel Xeon).", "r²SCAN single point with independent-particle optics (14 atoms, 96 k-points, 48-point k-mesh for the optics, 120 bands, k·p interpolation between the k-points): 58 s on 4 vCPUs (Intel Xeon).", "r²SCAN single point with independent-particle optics (14 atoms, 96 k-points, 1 k-point for the optics, 19 empty bands): 18 s on 4 vCPUs (Intel Xeon).", "Together these used 15 vCPU-minutes."]}}